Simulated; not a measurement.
{"formula": "Ba3Bi2TeO9", "space_group": "P-3c1", "property": "the band gap as a Kohn–Sham gap plus an explicit derivative discontinuity", "method": {"name": "the GLLB-SC potential, starting from the crystal as relaxed in r²SCAN", "program": "GPAW 26.7.0", "run_in": "GLLB-SC", "in_general": "Kuisma and colleagues' potential (2010) models exact exchange, and jumps when an electron is added. It runs self-consistently on the ground state's structure, in any antiferromagnetic order, without spin–orbit coupling. Against measured gaps (Tran and Blaha's list, 2017), at measured cells, ours err by 0.35 eV without bias for 29 common s–p semiconductors. They average 0.8 eV too high for 19 wide-gap insulators, and 0.9 too low for four copper(I) compounds. GPAW gives the levels and the discontinuity, and our own scripts find the band edges. Any check in JDFTx uses pseudopotentials from an atomic solver of our own, since it can't read GPAW's files."}, "structure": {"cell": {"a": 6.212, "c": 14.819}, "sites": [["Ba", "2a", 0, 0, 0.25], ["Ba", "4d", "1/3", "2/3", 0.081], ["Bi", "4d", "1/3", "2/3", 0.3324], ["Te", "2b", 0, 0, 0], ["O", "6f", 0.4459, 0, 0.25], ["O", "12g", 0.0759, 0.2857, 0.9248]], "relaxed_in": "r²SCAN", "starting_structure": "a measured one from the Crystallography Open Database"}, "values": {"band_gap_in_GLLB-SC_in_eV": 3.71, "excess_of_the_least_direct_gap_over_the_band_gap_in_GLLB-SC_in_eV": 0.06}, "notes_on_the_results": {"notes": ["Band gap in GLLB-SC, by GPAW, on the structure that r²SCAN gave: 3.71 eV, indirect, from a point near k = (0.01, 0.22, 0.07) to a point near k = (0, 0.37, 0.27). At their nearest, the two edges' k-points lie 0.18 Å⁻¹ apart. The least direct gap is 3.76 eV, at a point near k = (0, 0.31, 0.25). Here k is in the reciprocal axes of the conventional cell.", "The Kohn–Sham levels lie 2.79 eV apart, and the derivative discontinuity raises the empty ones by 0.92 eV.", "Band gap in r²SCAN itself, by our DFT code in the ground state: 2.61 eV, indirect, from a point near k = (0.01, 0.25, 0.11) to Γ."]}, "run_times": {"this_calculation": ["GPAW, GLLB-SC ground state and band-edge search (30 atoms, 36 k-points): 33 min on 16 vCPUs (AMD EPYC)."]}}